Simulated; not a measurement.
{"material": "amorphous SiO₂/largely crystalline HfO₂ with an oxide layer of 75% Be and 25% Ga", "family": "dipole layers between amorphous silica and largely crystalline hafnia", "design": {"dopant": "Ga", "codopant": "Be", "share": 75}, "added_cations_1e14_per_cm2": {"Be": 5.44, "Ga": 1.81}, "method": "Learned potentials made this structure. NEP89 quenched the two films, and PET-MAD relaxed them, and then, with every mass set to 25 u, melted the middle of the stack at 5000 K, held it at 3200 K for 4.5 ps, cooled it to 1400 K in 9 ps and then to 100 K, and relaxed it. r²SCAN at 500 eV (PAW, Γ point, dipole correction) then relaxed it for up to 12 steps, towards 0.12 eV/Å. Atoms tagged 0 stayed where the potentials put them, and those tagged 2 moved as one body. The undoped stacks' and crystalline oxides' values were calculated beforehand in the DFT code, with the same PAW files. A threshold shift is the vacuum step of a blank, which is the same stack with a layer of HfO₂, less this stack's.", "check_against_measurements": "This method missed its check: for six elements, differences between mean shifts were 0.32 V off, where 0.25 was allowed and predicting no change gives 0.44. That supports a large change's direction, and not its size. The other quantities are unchecked. No measured shift was compared for Be. No measured shift was compared for Ga.", "limits": "There is no silicon channel, gate metal or fixed charge, and the layer was put at the interface by hand. The potentials have no explicit long-range electrostatics. PET-MAD's energies favour large dipoles more than r²SCAN's do, so it probably exaggerates differences between layers. The slab's free faces can set its gap. The melt's height is fixed by an assumed volume for each oxide, which the added thickness mostly repeats.", "note": "This is one small glass. Its step scatters from glass to glass by 0.6 to 1.2 V, depending on the layer, so only the mean of many is a prediction. A state's shares are as the DFT code divides it among the atoms, and another division would give other shares.", "zero_of_the_shifts": "The blank only adds HfO₂ to HfO₂, which should shift nothing, yet its vacuum step lies 0.26 ± 0.05 V from that of the stack with no layer, for an unknown cause. So the zero of these shifts is unsure by about that much, and those from the blank were mostly more negative than the measured ones.", "threshold_shift_of_all_cells_V": {"mean": 0.144, "standard_error": 0.078, "cells": 127, "mean_from_the_stack_with_no_layer": 0.412}, "r2SCAN": {"vacuum_step_hafnia_less_silica_eV": -2.9, "slab_gap_eV": 2.934, "highest_filled_state_shares": {"Si": 0.04, "O": 0.94, "Hf": 0.0, "Be": 0.01, "Ga": 0.0}, "lowest_empty_state_shares": {"Si": 0.0, "O": 0.39, "Hf": 0.6, "Be": 0.0, "Ga": 0.0}, "threshold_shift_V": 1.652, "largest_force_left_eV_per_angstrom": 0.073, "dopants": {"Be": {"effective_coordination_number": 3.35, "oxygen_bond_angstrom": 1.602, "share_of_its_oxygens_on_Si": 0.35, "share_of_its_oxygens_on_Hf": 0.65}, "Ga": {"effective_coordination_number": 4.12, "oxygen_bond_angstrom": 1.876, "share_of_its_oxygens_on_Si": 0.33, "share_of_its_oxygens_on_Hf": 0.56}}, "Si_O_Si_bridges": 41, "oxygens_on_one_Si": 14, "O_O_bonds": 0}, "structure_from_the_learned_potentials": {"cell_angstrom": [10.5, 10.5, 28.0], "elements": "Si O O O O O O Si O Si O O Si O Si Si O O O O O O O Si O Si Si Si O Si O O Si O Si O O O Si Si O O O O O O Si Si O O O O O O Si Si O O O O O Si Si O O O O Si O Si O Si Hf O O Hf O O Hf Hf Hf O O Hf O O Hf O O O O O O Hf Hf O O Hf O O O O O O O O Hf O O Hf O O Hf Hf O O Hf O O O O O O Hf O Hf O O O Hf O O O Hf Hf Hf Hf O O O O O Hf Hf Be O O Ga Be Ga Be O Be Be O O Be O O O O", "tags": "11101010101011101001100101010110001111101001011000011100110100110100000121111222111222112121221211121112111222122122121122212111121221212121222211111111111111111", "positions_angstrom": [[9.026, 0.668, 13.609], [2.384, 10.308, 11.561], [3.401, 5.523, 12.843], [4.388, 4.452, 6.239], [2.419, 7.575, 11.693], [7.135, 4.186, 6.172], [10.153, 3.845, 11.711], [8.097, 5.47, 6.548], [8.696, 0.885, 12.013], [2.338, 1.19, 5.983], [6.679, 1.451, 9.946], [5.652, 2.505, 7.616], [5.421, 7.172, 9.779], [6.892, 6.545, 10.014], [2.963, 6.074, 11.362], [0.326, 8.301, 8.608], [9.474, 6.359, 11.448], [5.387, 7.601, 8.217], [7.51, 8.94, 7.15], [6.282, 10.498, 11.988], [10.332, 10.393, 14.185], [2.685, 3.723, 7.951], [7.8, 0.941, 7.741], [1.043, 3.562, 11.031], [9.202, 10.196, 5.595], [7.171, 1.238, 11.479], [0.176, 9.542, 5.926], [10.171, 5.531, 14.971], [9.549, 5.746, 5.847], [2.923, 1.366, 11.493], [0.111, 8.791, 11.752], [5.148, 8.707, 5.955], [6.307, 1.23, 8.388], [0.181, 9.492, 7.54], [1.634, 8.897, 11.176], [5.972, 3.609, 14.401], [9.488, 8.197, 9.515], [6.741, 2.527, 12.398], [7.363, 5.157, 9.309], [5.132, 10.328, 6.211], [2.244, 5.711, 17.209], [1.743, 5.409, 6.011], [5.978, 4.854, 8.453], [1.842, 2.47, 11.959], [0.517, 6.892, 7.818], [3.283, 1.734, 9.9], [2.716, 5.53, 14.31], [0.481, 6.482, 6.244], [0.49, 7.967, 5.458], [2.345, 2.781, 5.526], [3.814, 0.568, 5.666], [5.424, 8.46, 10.758], [1.576, 8.723, 9.552], [1.926, 4.955, 10.812], [2.765, 4.144, 6.381], [6.256, 7.944, 6.886], [7.962, 4.266, 10.464], [4.184, 6.232, 10.289], [8.501, 5.274, 8.123], [4.096, 1.551, 12.675], [6.557, 0.323, 5.548], [7.849, 10.387, 6.479], [6.418, 8.888, 11.954], [7.995, 9.989, 14.294], [1.267, 0.123, 5.354], [0.969, 2.81, 9.561], [5.297, 0.058, 7.837], [2.272, 2.344, 8.697], [1.971, 1.234, 7.567], [5.749, 4.013, 7.062], [7.004, 6.656, 6.268], [9.353, 7.896, 11.123], [9.959, 2.231, 22.211], [3.109, 6.918, 15.078], [4.618, 3.921, 18.77], [0.588, 5.739, 18.433], [7.23, 0.503, 19.022], [3.561, 3.98, 22.638], [2.119, 7.479, 21.116], [4.71, 5.728, 22.204], [3.295, 3.951, 17.226], [2.007, 2.294, 17.054], [5.048, 5.195, 16.657], [9.958, 5.73, 22.22], [5.959, 5.729, 20.619], [6.001, 0.478, 22.585], [3.063, 0.536, 16.997], [4.52, 0.352, 18.606], [8.81, 7.482, 22.646], [5.883, 8.387, 13.413], [8.813, 0.487, 22.646], [1.478, 0.47, 18.875], [8.811, 3.979, 22.641], [4.708, 9.226, 22.209], [0.556, 9.057, 18.509], [0.709, 9.224, 20.634], [9.504, 2.035, 17.494], [0.647, 2.382, 18.568], [1.979, 9.152, 17.041], [0.752, 3.982, 22.584], [7.166, 7.658, 18.89], [4.566, 2.136, 16.8], [7.978, 8.53, 11.729], [3.237, 9.227, 20.822], [1.796, 7.476, 18.966], [1.907, 3.981, 18.961], [3.208, 7.522, 16.96], [8.488, 2.232, 20.822], [0.753, 0.48, 22.584], [7.374, 7.481, 21.112], [9.865, 4.118, 18.868], [3.561, 7.478, 22.636], [9.96, 9.23, 22.221], [5.924, 5.715, 18.44], [8.488, 9.233, 20.835], [3.233, 5.729, 20.821], [9.469, 8.964, 15.341], [0.716, 2.23, 20.628], [7.144, 3.888, 18.992], [7.664, 8.244, 16.214], [0.707, 5.733, 20.632], [3.24, 2.228, 20.827], [6.002, 3.985, 22.584], [5.746, 2.223, 18.547], [3.562, 0.477, 22.64], [5.796, 9.263, 18.391], [7.041, 2.498, 16.885], [5.585, 0.991, 14.557], [10.082, 7.156, 14.999], [7.376, 0.482, 21.118], [6.618, 0.109, 16.739], [8.486, 5.732, 20.831], [6.001, 7.475, 22.58], [8.507, 3.949, 17.381], [7.372, 3.982, 21.112], [6.238, 9.304, 15.115], [4.708, 2.229, 22.217], [3.109, 0.366, 15.116], [5.962, 2.235, 20.634], [7.649, 5.78, 17.337], [0.752, 7.481, 22.594], [5.962, 9.225, 20.627], [2.123, 3.978, 21.111], [2.125, 0.478, 21.113], [4.056, 0.842, 14.081], [4.731, 8.973, 16.537], [9.815, 7.379, 18.114], [7.772, 3.463, 13.78], [5.524, 2.291, 13.4], [8.261, 0.697, 17.433], [8.168, 7.287, 17.614], [8.708, 2.031, 14.413], [9.181, 4.888, 11.197], [5.94, 1.619, 15.978], [4.657, 7.38, 18.442], [1.118, 5.197, 14.307], [5.047, 4.477, 15.252], [10.199, 4.99, 16.559], [9.643, 9.886, 17.184], [8.809, 4.827, 14.425], [3.463, 4.27, 15.097]]}, "structure_after_r2SCAN": {"cell_angstrom": [10.5, 10.5, 28.0], "elements": "Si O O O O O O Si O Si O O Si O Si Si O O O O O O O Si O Si Si Si O Si O O Si O Si O O O Si Si O O O O O O Si Si O O O O O O Si Si O O O O O Si Si O O O O Si O Si O Si Hf O O Hf O O Hf Hf Hf O O Hf O O Hf O O O O O O Hf Hf O O Hf O O O O O O O O Hf O O Hf O O Hf Hf O O Hf O O O O O O Hf O Hf O O O Hf O O O Hf Hf Hf Hf O O O O O Hf Hf Be O O Ga Be Ga Be O Be Be O O Be O O O O", "tags": "11101010101011101001100101010110001111101001011000011100110100110100000121111222111222112121221211121112111222122122121122212111121221212121222211111111111111111", "positions_angstrom": [[9.01, 0.709, 13.536], [2.35, 10.317, 11.553], [3.395, 5.496, 12.734], [4.388, 4.452, 6.239], [2.401, 7.57, 11.679], [7.135, 4.186, 6.172], [10.127, 3.834, 11.693], [8.097, 5.47, 6.548], [8.707, 0.897, 11.936], [2.338, 1.19, 5.983], [6.656, 1.437, 9.934], [5.652, 2.505, 7.616], [5.401, 7.152, 9.754], [6.865, 6.526, 10.034], [2.922, 6.077, 11.277], [0.326, 8.301, 8.608], [9.451, 6.347, 11.473], [5.387, 7.601, 8.217], [7.51, 8.94, 7.15], [6.289, 10.473, 11.967], [10.297, 10.421, 14.12], [2.685, 3.723, 7.951], [7.8, 0.941, 7.741], [1.01, 3.564, 10.994], [9.202, 10.196, 5.595], [7.171, 1.207, 11.43], [0.176, 9.542, 5.926], [10.086, 5.562, 14.777], [9.549, 5.746, 5.847], [2.875, 1.375, 11.436], [0.097, 8.775, 11.752], [5.148, 8.707, 5.955], [6.307, 1.23, 8.388], [0.181, 9.492, 7.54], [1.616, 8.896, 11.17], [5.868, 3.591, 14.257], [9.488, 8.177, 9.511], [6.712, 2.503, 12.313], [7.359, 5.155, 9.303], [5.132, 10.328, 6.211], [2.189, 5.783, 17.049], [1.743, 5.409, 6.011], [5.978, 4.854, 8.453], [1.814, 2.482, 11.933], [0.517, 6.892, 7.818], [3.282, 1.738, 9.876], [2.626, 5.557, 14.149], [0.481, 6.482, 6.244], [0.49, 7.967, 5.458], [2.345, 2.781, 5.526], [3.814, 0.568, 5.666], [5.393, 8.46, 10.709], [1.572, 8.718, 9.554], [1.864, 4.969, 10.752], [2.765, 4.144, 6.381], [6.256, 7.944, 6.886], [7.94, 4.262, 10.471], [4.142, 6.23, 10.221], [8.501, 5.274, 8.123], [4.082, 1.587, 12.562], [6.557, 0.323, 5.548], [7.849, 10.387, 6.479], [6.41, 8.861, 11.882], [7.955, 10.041, 14.197], [1.267, 0.123, 5.354], [0.948, 2.788, 9.544], [5.297, 0.058, 7.837], [2.272, 2.344, 8.697], [1.971, 1.234, 7.567], [5.749, 4.013, 7.062], [7.004, 6.656, 6.268], [9.35, 7.878, 11.109], [9.856, 2.311, 22.005], [2.99, 6.962, 14.9], [4.534, 3.988, 18.593], [0.501, 5.817, 18.22], [7.154, 0.601, 18.837], [3.458, 4.059, 22.431], [2.015, 7.558, 20.91], [4.606, 5.808, 21.998], [3.204, 4.011, 17.058], [1.925, 2.364, 16.872], [5.004, 5.217, 16.462], [9.854, 5.81, 22.013], [5.856, 5.809, 20.413], [5.898, 0.558, 22.379], [2.971, 0.597, 16.795], [4.432, 0.409, 18.424], [8.706, 7.561, 22.44], [5.863, 8.33, 13.325], [8.709, 0.567, 22.439], [1.392, 0.545, 18.687], [8.707, 4.059, 22.435], [4.604, 9.305, 22.003], [0.472, 9.143, 18.316], [0.605, 9.303, 20.428], [9.41, 2.112, 17.314], [0.555, 2.46, 18.361], [1.862, 9.222, 16.831], [0.649, 4.061, 22.378], [7.089, 7.738, 18.71], [4.485, 2.187, 16.612], [7.97, 8.522, 11.689], [3.133, 9.307, 20.616], [1.707, 7.56, 18.773], [1.813, 4.053, 18.771], [3.116, 7.609, 16.753], [8.385, 2.311, 20.616], [0.649, 0.56, 22.378], [7.271, 7.56, 20.906], [9.78, 4.197, 18.654], [3.457, 7.558, 22.43], [9.856, 9.309, 22.015], [5.848, 5.778, 18.223], [8.384, 9.312, 20.629], [3.13, 5.808, 20.614], [9.404, 8.984, 15.224], [0.612, 2.309, 20.422], [7.068, 3.953, 18.779], [7.575, 8.304, 16.08], [0.604, 5.813, 20.426], [3.136, 2.307, 20.621], [5.898, 4.065, 22.378], [5.67, 2.297, 18.344], [3.458, 0.556, 22.434], [5.717, 9.342, 18.185], [6.955, 2.569, 16.677], [5.505, 0.974, 14.427], [9.964, 7.177, 14.788], [7.272, 0.561, 20.911], [6.532, 0.171, 16.588], [8.383, 5.811, 20.625], [5.897, 7.555, 22.374], [8.431, 4.029, 17.148], [7.269, 4.061, 20.906], [6.166, 9.369, 14.944], [4.604, 2.308, 22.01], [2.978, 0.441, 14.922], [5.858, 2.315, 20.428], [7.59, 5.862, 17.161], [0.648, 7.56, 22.388], [5.858, 9.304, 20.421], [2.02, 4.058, 20.905], [2.021, 0.557, 20.907], [3.989, 0.86, 13.935], [4.615, 9.08, 16.339], [9.74, 7.462, 17.878], [7.684, 3.46, 13.653], [5.448, 2.299, 13.24], [8.171, 0.785, 17.227], [8.084, 7.376, 17.427], [8.65, 2.06, 14.334], [9.164, 4.882, 11.182], [5.848, 1.692, 15.796], [4.586, 7.439, 18.209], [1.029, 5.231, 14.105], [4.945, 4.481, 15.073], [10.161, 5.054, 16.374], [9.54, 9.97, 17.05], [8.698, 4.813, 14.352], [3.351, 4.308, 14.964]]}, "run_times": ["melt and quench of 2 cells with the learned potential PET-MAD, 64 runs (161 atoms): 1,880 to 5,848 s each on 4 vCPUs (AMD EPYC, Intel Xeon).", "r²SCAN relaxation, 127 runs (161 atoms): 128 to 845 s each on 16 vCPUs (AMD EPYC, Intel Xeon).", "HSE06 single point, 4 runs (161 atoms): 317 to 617 s each on 16 vCPUs (AMD EPYC)."]}